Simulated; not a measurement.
{"material": "amorphous Si₇₁Sc₁₆Mg₁₃ oxide", "family": "silicate, aluminate and oxynitride glasses", "design": {"Al": 0, "Mg": 13, "Sr": 0, "La": 0, "Y": 0, "Sc": 16, "Ta": 0, "Ti": 0, "nitrogen": 0}, "nominal_atomic_percent": {"Si": 25.45, "Sc": 5.74, "Mg": 4.66, "O": 64.16}, "method": "A learned potential (a NEP fitted to r²SCAN) cooled 16 melts of about 400 atoms from 3994 K at 7 K/ps in LAMMPS. Anions were kept from pairing in the melts, and any percentage of N in the name is of the anions. The densities and neighbours are the potential's, at 300 K, over the 16 that stayed amorphous. The mean coordination counts the anions around a cation, which lie within 2.7 Å of Mg, 2.75 Å of Sc and 2.1 Å of Si. The neighbours are counted in the same way. The rest are means over small cells, which the potential quenched faster. r²SCAN in the DFT code relaxed the atoms without spin, in a cell whose volume the potential had set, and HSE06 was run on the result. A gap lies between a cell's highest filled and lowest empty levels at Γ, so tail and defect states count. The formation energy is from the elements' crystals and O₂ and N₂ molecules, with no correction. The quench is many orders of magnitude faster than any real melt's, and the glass has no hydrogen or pores, so a deposited film may be denser or lighter. This composition may crystallise or unmix when it is really melted.", "check_against_measurements": {"summary": "This method's density was compared with 56 measurements on bulk silicate, aluminate and oxynitride glasses, of which 23 were new after the potential's last refit. It was 4% low on average and 11% low at worst, in the only glass with Ta, and a change between two glasses was off by 3.7% (root mean square). Only one glass had Ti, and every one with nitrogen also had Mg, Sr, Sc, Y or La. The number density is the same quantity over the known mean mass, so it has the same errors. No deposited film was compared, and nor was any gap, formation energy or coordination number.", "properties": {"density": {"bar": "met", "least_change_taken_as_resolved": "8%"}, "number density": {"bar": "met", "least_change_taken_as_resolved": "8%"}}}, "density_g_per_cm3": {"mean": 2.481, "standard_error": 0.009}, "atoms_per_nm3": {"mean": 70.734, "standard_error": 0.259}, "mean_coordination": {"mean": 4.307, "standard_error": 0.009}, "formation_energy_ev_per_atom": {"mean": -3.012, "standard_error": 0.009}, "r2scan_gap_ev": {"mean": 4.379, "standard_error": 0.121}, "hse06_gap_ev": {"mean": 5.668, "standard_error": 0.129}, "each_glass_density_g_per_cm3": [2.374, 2.505, 2.437, 2.504, 2.455, 2.483, 2.506, 2.512, 2.445, 2.482, 2.492, 2.481, 2.485, 2.521, 2.498, 2.51], "neighbours": {"Mg": {"O": {"number": 4.681, "distance_angstrom": 2.085}}, "Sc": {"O": {"number": 5.363, "distance_angstrom": 2.138}}, "Si": {"O": {"number": 4.001, "distance_angstrom": 1.629}}}, "small_cells": {"asked": 6, "relaxed": 6, "with_hse06": 6, "whose_relaxation_ended_early": 0, "with_crystalline_order": 0}, "run_times": ["a learned potential's quench at 7 K/ps in LAMMPS, 4 melts to a run, 4 runs (399 to 402 atoms): 3,317 to 3,992 s each on 4 vCPUs (AMD EPYC, Intel Xeon).", "a learned potential's quench of 6 small cells in LAMMPS (78 atoms): 178 s on 4 vCPUs (AMD EPYC).", "r²SCAN relaxation, 6 runs (78 to 81 atoms): 31 to 100 s each on 16 vCPUs (Intel Xeon).", "r²SCAN single point, 6 runs (78 to 81 atoms): 7 to 12 s each on 16 vCPUs (Intel Xeon).", "HSE06 single point, 6 runs (78 to 81 atoms): 16 to 39 s each on 16 vCPUs (Intel Xeon)."]}